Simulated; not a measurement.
{"formula": "HfRhPtIn", "space_group": "F-43m", "property": "Bader charges", "method": {"name": "r²SCAN, with Bader's analysis of the density", "program": "our DFT code", "known_error": "In our tests on over 100 crystals, our DFT code's and VASP's mean charges of an element differed by 0.01 e in the median, and by about 0.3 e at most, in perchlorates, where our DFT code's match a calculation with all the electrons."}, "notes": ["A Bader charge is not an oxidation state: in a salt it's usually smaller, and in an alloy it also counts how the atoms share the space.", "Our own script averages the atoms' charges, and gives any maximum of the density on a bond between two like atoms of a non-metal or metalloid to those atoms.", "Electrons between the atoms, as in an electride, count as an atom's unless the density has a maximum there.", "The values leave out spin–orbit coupling."], "structure": {"cell": {"a": 6.511}, "sites": [["Hf", "4a", 0, 0, 0], ["Rh", "4c", 0.25, 0.25, 0.25], ["Pt", "4d", 0.75, 0.75, 0.75], ["In", "4b", 0.5, 0.5, 0.5]], "relaxed_in": "r²SCAN", "starting_structure": "a calculated one from the Alexandria database"}, "values": {"mean_charges_e": {"Hf": 1.83, "Rh": -0.98, "Pt": -1.43, "In": 0.59}, "mean_basin_volumes_Å3": {"Hf": 12.7, "Rh": 19.1, "Pt": 21.8, "In": 15.4}}, "ground_state": {"method": "r²SCAN", "program": "our DFT code", "energy_above_hull_meV_per_atom": 72, "magnetic_order": "none"}, "run_times": {"this_property": ["Our DFT code, r²SCAN single point with Bader charges (4 atoms, 15×15×15 k-mesh): 29 s on 4 vCPUs (Intel Xeon)."]}}